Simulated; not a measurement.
{"formula": "Co3CuN", "space_group": "Pm-3m", "property": "shifts of the vibrations at Γ with pressure", "method": {"name": "harmonic modes at Γ, from force constants by displacements in r²SCAN, in cells with 2% less and more volume, with the shape and atoms relaxed, in the same magnetic order", "program": "The DFT code, with our own scripts for the modes and their slopes", "known_error": "In our only test on a metal, Sb, the slope was nearly twice the measured one, while in 14 insulators without moments, half of 62 measured slopes, all under 10 cm⁻¹ per GPa, were met within 0.4."}, "notes": ["A Grüneisen parameter is −d ln ν/d ln V, and a slope is that times the frequency over the bulk modulus, both at zero pressure and 0 K.", "In our tests, two codes' Grüneisen parameters differed by up to 0.15 for lines above 170 cm⁻¹, and mostly by up to 0.4 for those from 90 to 150, and none under 90 was compared. For a line near 90 cm⁻¹ that pressure softens fast, they were −5.9 and −4.4.", "In our tests on 20 non-magnetic metals in r²SCAN, 1.5 times the k-points along each axis changed the highest line's Grüneisen parameter by 3% or less in 18, and by 10 and 14% in the other two.", "The k-points can move a metal's low modes far: in our tests a denser mesh raised one by half in one metal, and made a large imaginary one real in another.", "The remaining notes are on the crystal's structure and ground state.", "r²SCAN can give a metal moments that are too large, or that the real one lacks, and can choose the wrong order.", "r²SCAN puts the magnetic metals Cr, Fe and Co too low in energy beside many of their compounds, so this crystal's energy above the hull may be too high."], "caution": "Some of these results are doubtful; see the notes after them.", "values": {"highest_mode_slope_cm-1_per_GPa": 5.5, "highest_mode_gruneisen_parameter": 1.75, "least_gruneisen_parameter_of_modes_from_50_cm-1": 1.3, "modes": [{"frequency_cm-1": 164, "symmetry": "T1u", "allowed_in": "infrared", "gruneisen_parameter": 1.4, "slope_cm-1_per_GPa": 1.1, "kinetic_energy_and_motion": "Cu 52%, Co 40%"}, {"frequency_cm-1": 166, "symmetry": "T2u", "allowed_in": "neither Raman nor infrared", "gruneisen_parameter": 1.3, "slope_cm-1_per_GPa": 1.0, "kinetic_energy_and_motion": "Co 100%"}, {"frequency_cm-1": 199, "symmetry": "T1u", "allowed_in": "infrared", "gruneisen_parameter": 2.04, "slope_cm-1_per_GPa": 1.9, "kinetic_energy_and_motion": "Co 72%, Cu 23%"}, {"frequency_cm-1": 673, "symmetry": "T1u", "allowed_in": "infrared", "gruneisen_parameter": 1.75, "slope_cm-1_per_GPa": 5.5, "kinetic_energy_and_motion": "N 82%, Co 18%; stretches Co–N"}], "bulk_modulus_GPa": 214}, "structure": {"cell": {"a": 3.722}, "sites": [["Co", "3c", 0, 0.5, 0.5], ["Cu", "1a", 0, 0, 0], ["N", "1b", 0.5, 0.5, 0.5]], "relaxed_in": "r²SCAN", "starting_structure": "a calculated one from the Materials Cloud three-dimensional crystals database, as copied in the data set Massive Atomic Diversity"}, "ground_state": {"method": "r²SCAN", "program": "dft", "energy_above_hull_meV_per_atom": 51, "magnetic_order": "ferromagnetic"}, "notes_on_the_results": {"notes": ["If it's really a metal, free electrons largely hide the infrared lines.", "A separate calculation of its harmonic spectrum, by frozen waves, found no imaginary mode at its own wavevectors."]}, "run_times": {"this_property": ["r²SCAN relaxation in a fixed cell, 3 runs (5 atoms, 13×13×13 k-mesh, spin-polarised, 1 step): 7 to 8 s each on 16 vCPUs (AMD EPYC), summing to 22 s.", "r²SCAN finite-difference Γ-point phonons with their ground state, 3 runs (5 atoms, 13×13×13 k-mesh, spin-polarised): 80 to 90 s each on 16 vCPUs (AMD EPYC), summing to 4.2 min.", "Together these used 73 vCPU-minutes."]}}